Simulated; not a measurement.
{"formula": "CaO2", "space_group": "Pna2_1", "property": "lattice thermal conductivity", "of": {"temperature_K": 600}, "method": {"name": "the phonons' Boltzmann equation with three-phonon, four-phonon and isotope scattering, and wave-like tunnelling between branches, on forces from r²SCAN", "program": "The DFT code, phono3py 4.13 and FourPhonon 1.3, with our own scripts for the force constants", "known_error": "In our tests near 300 K, some in PBEsol, crystals that were too anharmonic for this method or had imaginary modes came out at 0.3 to 4 times the measured value."}, "notes": ["An element's sites are numbered in the order in which the structure lists them.", "Wavevectors q are in the reciprocal axes of the conventional cell.", "The remaining notes are on the crystal's structure and ground state.", "The gap in r²SCAN is typically 20 to 30% too narrow, by our tests."], "caution": "Some of these results are doubtful; see the notes after them.", "structure": {"cell": {"a": 7.035, "b": 3.581, "c": 5.908}, "sites": [["Ca", "4a", 0.1264, 0.1534, 0], ["O", "4a", 0.081, 0.3492, 0.3933], ["O", "4a", 0.1653, 0.1592, 0.5946]], "relaxed_in": "r²SCAN", "starting_structure": "a calculated one from the Open Quantum Materials Database"}, "values": {"conductivity_W_per_m_K": null}, "ground_state": {"method": "r²SCAN", "program": "dft", "energy_above_hull_meV_per_atom": 0, "magnetic_order": "none"}, "notes_on_the_results": {"notes": ["The conductivity isn't settled, since in displacements as large as thermal motion's at 600 K the cubic forces are 33.5% of the harmonic ones, and we trust force constants of the lattice at rest only up to 30%. Its phonons' widths are on average 4.2% of their frequencies. The fitted force constants give no imaginary phonon.", "The solution itself came to 3.93 W/(m K), as a mean over directions. That and the figures below may be far off, and count as no values. In our tests, crystals that were too anharmonic mostly came out at 0.4 to 0.9 times their measured conductivities, but CuI at 4 times. The force constants were fitted to the forces in 118 randomly displaced supercells, with Born charges found by perturbation theory with r²SCAN.", "By direction, the solution came to 4.10 W/(m K) along a, 4.22 along b and 3.47 along c.", "The heat capacity is 3.12 MJ/(m³ K). In displacements as large as classical thermal motion's, the cubic forces are 33% of the harmonic ones. The strongest bonds set that figure, which says little of a loosely held atom. Over all the modes, most of which carry little heat, the phonons' widths are on average 4.2% of their frequencies, and would be 2.0% without four-phonon scattering. Four-phonon collisions make 14% of the scattering of those that carry the heat.", "Half of the heat is carried by phonons below 105 cm⁻¹, and nine tenths below 237, in a spectrum that reaches 888 and whose widest gap runs from 492 to 863. Half is carried by free paths of over 7.0 nm, in modes that hold 1.7% of the heat capacity. Half is carried by phonons that are faster than 3.6 km/s, and half by those that live longer than 1.8 ps. These medians follow whichever modes still carry the heat, so more scattering can raise them.", "By frequency, in steps of 50 cm⁻¹ from zero, the shares of the heat are 19, 29, 22, 14, 7, 3 and 1%, with 4% above 350. By branch, counted from the lowest at each wavevector, the first 6 carry 23, 21, 23, 5, 4 and 3%, and the other 30 together 22%.", "These are the 8 modes with the largest shares of the heat on this mesh of 637 wavevectors, each with its number of equivalent wavevectors, its frequency, speed and lifetime, and their joint share: branch 3 at q = (0, 1/13, 0), ×2, 51 cm⁻¹, 7.1 km/s, 11 ps, 2.7%; branch 1 at q = (1/7, 0, 0), ×2, 27 cm⁻¹, 4.0 km/s, 32 ps, 2.3%; branch 3 at q = (1/7, 0, 0), ×2, 48 cm⁻¹, 7.0 km/s, 10 ps, 2.3%; branch 2 at q = (0, 0, 1/7), ×2, 32 cm⁻¹, 3.8 km/s, 26 ps, 2.1%; branch 3 at q = (1/7, 1/13, 1/7), ×8, 91 cm⁻¹, 6.8 km/s, 2.8 ps, 2.0%; branch 3 at q = (1/7, 0, 1/7), ×4, 75 cm⁻¹, 7.0 km/s, 4.6 ps, 1.9%; branch 3 at q = (0, 1/13, 1/7), ×4, 76 cm⁻¹, 6.9 km/s, 4.3 ps, 1.8%; branch 1 at q = (0, 1/13, 0), ×2, 26 cm⁻¹, 3.7 km/s, 27 ps, 1.8%. The modes nearest Γ also stand for the longer waves that the mesh misses, so their shares, and those of the lowest frequencies, depend on the mesh.", "It would be 20% higher without four-phonon scattering, the same with one isotope of each element, and the same by relaxation times, which treat every collision as resisting the flow. Tunnelling between modes gives 17% of it, or 0.65 W/(m K), which is left out of the shares of the heat above. Our own correction for the longest sound waves, which phono3py's mesh samples poorly, gives 10% of the conductivity. In grains of 100 nm, whose walls scatter every phonon, it is 3.41 W/(m K), or 87% as much. Of the heat in those grains, tunnelling aside, half is carried below 118 cm⁻¹ and nine tenths below 254, and the lowest three branches carry 60%. With the bulk crystal's tunnelling, the conductivity within such a grain is 3.55 W/(m K) along a, 3.69 along b and 2.99 along c. Tunnelling isn't calculated again for the mean values without four-phonon scattering, with one isotope of each element and in grains, but is held at 0.65 W/(m K).", "By the fitted force constants, the lowest optical mode at Γ is 139 cm⁻¹, moving the atoms mostly along a, with 63% of its kinetic energy on Ca and 37% on O (20% on O2 and 17% on O1); and the lowest mode of the waves that double the cell, at q = (1/2, 0, 0), is 93 cm⁻¹, moving the atoms mostly along c, with 58% of its kinetic energy on Ca and 42% on O (21% on O1 and 20% on O2).", "At 600 K its phonons are strongly damped. Heat then also shifts their frequencies, which is left out, and can change the value by a third or more.", "A separate calculation of its harmonic spectrum, by frozen waves, found no imaginary mode at its own wavevectors."]}, "run_times": {"this_property": ["Drawing of randomly displaced supercells: 2 s on 4 vCPUs (Intel Xeon).", "r²SCAN single point, 68 runs: from 11 s (36 atoms, 2×2×2 k-mesh) to 54 s (48 atoms, 2×2×2 k-mesh) on 4 vCPUs (AMD EPYC), summing to 25 min.", "r²SCAN single point, 54 runs: from 8 s (36 atoms, 18 k-points) to 21 s (60 atoms, 2×2×2 k-mesh) on 16 vCPUs, summing to 9.9 min.", "r²SCAN DFPT permittivity and Born charges with their ground state (12 atoms, 60 k-points, further k-points of its own for the field's response): 9 s on 16 vCPUs (AMD EPYC).", "phono3py and FourPhonon, phonon Boltzmann transport with three-phonon scattering and randomly sampled four-phonon processes, after a fit of force constants to given forces (12 atoms, 637 three-phonon q-points): 2.5 min on 16 vCPUs (Intel Xeon).", "Together these used 5.0 vCPU-hours."]}}